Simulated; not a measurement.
{"property": "binding energies and charge levels of a defect pair", "host": "monoclinic ZrO₂", "formula": "ZrO2", "space_group": "P2_1/c", "defect": "Si on a site of Zr next to a vacancy of Zr", "symbol": "Si_Zr–v_Zr", "method": "The defects' values and the gaps are calculated by DFT, and not measured. The main ones are the hybrid HSE06's, with PBE0's and r²SCAN's beside them where those were obtained. The program is the DFT code, a plane-wave PAW code, at 420 eV, with one mean-value k-point in each supercell. In every functional the cell is held at r²SCAN's lattice, and the host's sites and the distances between them are r²SCAN's. At each charge r²SCAN relaxed many starts in the small cell (sites, bonds made or broken, spins and random moves), and the best of those in the main cell. HSE06 then relaxed the best few at the charges that might be stable, with further starts where a carrier might settle on one atom. PBE0, whose gap is wider, relaxed HSE06's lowest states again. Charged cells have Kumagai and Oba's correction (Phys. Rev. B 89, 195205), by our own code, with the static permittivity. Band edges are the perfect crystal's in the same functional, a hybrid's from a coarse mesh plus r²SCAN's change to a fine one, and they aren't shifted to the measured gap. As a check of the size, r²SCAN's lowest structures were relaxed again in the large cell. There is no spin–orbit coupling, dispersion term or vibrational energy. Each run's spin is collinear and fixed. Open shells with no net spin were tried only on dangling bonds in a covalent crystal, or where some moments had turned over by themselves. Holes on separate anions were mostly tried only with parallel spins, so their net spin is undecided.", "known_error": "Against 60 measured levels of pairs, most of them in Si and none a deep one in an oxide, this method's HSE06 missed by 0.09 eV on average and by at most 0.42, so close levels or spins may be in the wrong order, and 14 of the 60 came out metastable or at or beyond a band's edge. Against 18 measured binding energies HSE06 missed by 0.21 eV on average and by at most 0.74, nearly always binding too strongly. Other functionals' values weren't checked against measurements. Levels in wide-gap oxides and nitrides are probably less sure, since they move with the share of exact exchange. The large cell moved about 95% of r²SCAN's levels and bindings by 0.09 eV or less, though it tends to move a layered host's further. Searching 61 defects again, with three times the random moves, found a lower state in HSE06 for 5 of them, by 0.2 to 0.5 eV, and at 7 of 183 stable charges.", "definitions": "The two parts are nearest neighbours of their kinds of site, and an interstitial lies beside its partner or on an atom beside it. A binding energy is the separate parts' energy less the pair's, so it's positive where they attract. At a fixed charge the parts share it in the cheapest way that their counted states allow, which may leave a hole (h⁺) or an electron (e⁻) to the crystal. At a given Fermi level each has its own stable charge, and electrons come and go at that level. A neutral defect is the lowest of its neutral state and its charged ones with their carriers given to the crystal, at the band's edge or self-trapped. Each charge has the lowest sites, shape and spin that were found for it, so a level may join states on unlike sites. Levels are thermodynamic. Stable charges, structures and unlabelled values are HSE06's. A level at or just beyond an edge is of a localised state, and may lie inside the real gap, above all where HSE06's is too narrow. Another functional's values are for the same charges, from its own valence band, and may lie outside its own gap. They're left out where no such state was obtained in it, or its lowest isn't counted. A state isn't counted if a carrier has over 30% of its weight spread on the far half of the atoms, so shallow, hydrogen-like levels are missing, and such a donor or acceptor shows as charged across the gap. Nor is one in which the host breaks down at an extreme charge, by joining its anions with more holes than the parts bring or by further atoms leaving their sites, though most that have a milder charge's shape do count, as do most pairs with v_O at +2. Such states weren't searched in full. A state's energy is its cell's less the perfect cell's, with its electrons exchanged at the valence band's top and no reservoir for its atoms. Its nearest atoms are in Å from its middle. An atom's moment is the spin in its share of the cell, which can be a neighbour's dangling bond's. A small v is a vacancy.", "notes_with_values_in_HSE06_unless_they_name_another_method": ["Some of these results are doubtful; see the notes after them."], "band_gap_eV": {"HSE06": 5.21, "PBE0": 5.97, "r2SCAN": 4.16}, "binding_energies": {"at_fixed_charge": [{"reaction": "Si_Zr(0) + v_Zr(0) → Si_Zr–v_Zr(0)", "binding_eV": {"HSE06": 0.86, "PBE0": 0.87, "r2SCAN": 0.92, "r2SCAN_in_the_large_cell": 0.85}}, {"reaction": "Si_Zr(0) + v_Zr(-4) → Si_Zr–v_Zr(-4)", "binding_eV": {"HSE06": 2.13, "PBE0": 2.14, "r2SCAN": 2.08, "r2SCAN_in_the_large_cell": 2.01}}], "by_fermi_level_in_HSE06": [{"fermi_level": "the host's own trapped hole's", "reaction": "Si_Zr(+1) + v_Zr(0) + e⁻ → Si_Zr–v_Zr(0)", "doubt": "Undecided, since in HSE06 it would move by +0.7 eV with the rearranged states that aren't counted.", "binding_eV": {"HSE06": 0.28}}, {"fermi_level": "mid-gap", "reaction": "Si_Zr(0) + v_Zr(-4) → Si_Zr–v_Zr(-4)", "binding_eV": {"HSE06": 2.13}}, {"fermi_level": "the conduction band's bottom", "reaction": "Si_Zr(-2) + v_Zr(-4) → Si_Zr–v_Zr(-4) + 2 e⁻", "binding_eV": {"HSE06": 1.28}}], "between_neutral_defects_in_HSE06": {"binding_eV": {"HSE06": 0.86}, "with_their_carriers_in_the_crystal": []}}, "stable_charges_in_HSE06": [0, -4], "charge_transition_levels": [{"transition": "(0/-4)", "above_valence_band_eV": {"HSE06": 1.69, "PBE0": 2.07, "r2SCAN": 0.93, "r2SCAN_in_the_large_cell": 0.92}, "below_conduction_band_in_HSE06_eV": 3.52}], "levels_of_metastable_charges_between": [{"transition": "(0/-1)", "above_valence_band_eV": {"HSE06": 1.8, "r2SCAN": 1.1}, "below_conduction_band_in_HSE06_eV": 3.41}, {"transition": "(-1/-2)", "above_valence_band_eV": {"HSE06": 1.87, "r2SCAN": 0.97}, "below_conduction_band_in_HSE06_eV": 3.34}, {"transition": "(-2/-3)", "above_valence_band_eV": {"HSE06": 1.48, "r2SCAN": 0.71}, "below_conduction_band_in_HSE06_eV": 3.73}, {"transition": "(-3/-4)", "above_valence_band_eV": {"HSE06": 1.62, "r2SCAN": 0.95}, "below_conduction_band_in_HSE06_eV": 3.59}], "parts_alone": {"Si_Zr": {"stable_charges_in_HSE06": [1, 0, -1, -2], "charge_transition_levels": [{"transition": "(+1/0)", "above_valence_band_eV": {"HSE06": 0.76, "PBE0": 1.15, "r2SCAN": 0.15, "r2SCAN_in_the_large_cell": 0.14}, "below_conduction_band_in_HSE06_eV": 4.45}, {"transition": "(0/-1)", "above_valence_band_eV": {"HSE06": 4.74, "PBE0": 5.12, "r2SCAN": 3.94, "r2SCAN_in_the_large_cell": 3.98}, "below_conduction_band_in_HSE06_eV": 0.47}, {"transition": "(-1/-2)", "above_valence_band_eV": {"HSE06": 4.83, "PBE0": 5.23, "r2SCAN": 4.2, "r2SCAN_in_the_large_cell": 4.2}, "below_conduction_band_in_HSE06_eV": 0.38}]}, "v_Zr": {"stable_charges_in_HSE06": [0, -1, -4], "charge_transition_levels": [{"transition": "(0/-1)", "above_valence_band_eV": {"HSE06": 1.96, "PBE0": 2.34, "r2SCAN": 1.13, "r2SCAN_in_the_large_cell": 1.1}, "below_conduction_band_in_HSE06_eV": 3.24}, {"transition": "(-1/-4)", "above_valence_band_eV": {"HSE06": 2.02, "PBE0": 2.41, "r2SCAN": 1.25, "r2SCAN_in_the_large_cell": 1.24}, "below_conduction_band_in_HSE06_eV": 3.19}], "levels_of_metastable_charges_between": [{"transition": "(-1/-2)", "above_valence_band_eV": {"HSE06": 2.06, "PBE0": 2.45, "r2SCAN": 1.31, "r2SCAN_in_the_large_cell": 1.33}, "below_conduction_band_in_HSE06_eV": 3.15}, {"transition": "(-2/-3)", "above_valence_band_eV": {"HSE06": 2.27, "PBE0": 2.65, "r2SCAN": 1.39, "r2SCAN_in_the_large_cell": 1.36}, "below_conduction_band_in_HSE06_eV": 2.93}, {"transition": "(-3/-4)", "above_valence_band_eV": {"HSE06": 1.73, "PBE0": 2.12, "r2SCAN": 1.05, "r2SCAN_in_the_large_cell": 1.04}, "below_conduction_band_in_HSE06_eV": 3.48}]}}, "states": [{"method": "HSE06", "charge": 0, "stable_for_fermi_levels_eV": [0.0, 1.69], "net_spin_μB": 0, "structure": "One O lies between the sites, with 2 O at 1.41 to 1.43 Å. One Si lies 0.36 Å from a 7-fold site of Zr, with 5 O at 1.68 to 1.93 Å. A 3-fold site of O is empty, 1.40 Å from the O and 2.41 Å from the Si. A 7-fold site of Zr is empty, 1.24 Å from the O and 3.62 Å from the Si. The two empty sites are 2.07 Å apart. Those two atoms are 2.77 Å apart. Of the host's other atoms, these have drawn apart: Zr–O from 2.05 to 2.74 Å.", "energy_eV": {"HSE06": 7754.216}, "of_which_Kumagai_Oba_correction_eV": 0, "nearest_atoms": ["O 0.16 -0.59 0.53", "Si -1.16 0.25 -1.75", "O 0.08 -1.83 1.21", "O 0.00 -0.85 -0.86", "O 0.02 1.36 -2.18", "O -2.09 0.98 -0.53", "O -1.75 -1.11 -2.64", "O -2.22 1.18 -3.07", "Zr -1.58 2.32 1.23", "O 2.98 -1.60 -0.42", "O 2.15 1.24 2.30", "O 2.59 -1.55 2.53", "O 2.60 1.31 -0.54", "O -0.75 1.47 2.96", "O 0.19 3.25 1.41", "O -2.46 -1.72 -0.10"], "next_state_found": {"method": "HSE06", "higher_by_eV": {"HSE06": 0.08}, "net_spin_μB": 2, "structure": "One O lies between the sites, with 1 Si at 1.70 Å, 2 Zr at 2.18 to 2.70 Å and 2 O at 2.58 to 2.63 Å. One O lies between the sites, with 1 O at 1.19 Å. One Si lies 0.36 Å from a 7-fold site of Zr, with 4 O at 1.63 to 1.71 Å. A 3-fold site of O is empty, 1.59 Å from the O, 1.52 Å from the O and 2.23 Å from the Si. A 4-fold site of O is empty, 1.07 Å from the O, 3.84 Å from the O and 2.51 Å from the Si. A 7-fold site of Zr is empty, 3.47 Å from the O, 1.06 Å from the O and 3.23 Å from the Si. Its largest moments, in μB, are 1.10 on O and 0.79 on O."}}, {"method": "HSE06", "charge": -1, "stable_for_fermi_levels_eV": null, "net_spin_μB": 1, "structure": "One O lies between the sites, with 1 O at 1.29 Å and 1 Si at 1.83 Å. One Si lies 0.61 Å from a 7-fold site of Zr, with 5 O at 1.69 to 1.83 Å. A 7-fold site of Zr is empty, 2.12 Å from the O and 3.87 Å from the Si. A 3-fold site of O is empty, 1.34 Å from the O and 2.57 Å from the Si. The two empty sites are 2.16 Å apart. Those two atoms are 1.83 Å apart. Its largest moments, in μB, are 0.51 on O and 0.44 on O.", "energy_eV": {"HSE06": 7756.012}, "of_which_Kumagai_Oba_correction_eV": 0.455}, {"method": "HSE06", "charge": -2, "stable_for_fermi_levels_eV": null, "net_spin_μB": 0, "structure": "One Si lies 0.57 Å from a 7-fold site of Zr, with 5 O at 1.65 to 1.81 Å. One O lies between the sites, with 1 O at 1.45 Å, 1 Si at 1.81 Å and 2 Zr at 2.36 to 2.85 Å. A 3-fold site of O is empty, 2.49 Å from the Si and 1.27 Å from the O. A 7-fold site of Zr is empty, 4.26 Å from the Si and 3.33 Å from the O. The two empty sites are 2.07 Å apart. Those two atoms are 1.81 Å apart.", "energy_eV": {"HSE06": 7757.877}, "of_which_Kumagai_Oba_correction_eV": 1.039}, {"method": "HSE06", "charge": -3, "stable_for_fermi_levels_eV": null, "net_spin_μB": 1, "structure": "One Si lies between the sites, with 4 O at 1.58 to 1.71 Å and 1 Zr at 2.84 Å. A 7-fold site of Zr is empty, 1.90 Å from the Si. A 7-fold site of Zr is empty, 1.97 Å from the Si. The two empty sites are 3.35 Å apart. Its largest moments, in μB, are 0.90 on O.", "energy_eV": {"HSE06": 7759.355}, "of_which_Kumagai_Oba_correction_eV": 1.839}, {"method": "HSE06", "charge": -4, "stable_for_fermi_levels_eV": [1.69, 5.21], "net_spin_μB": 0, "structure": "One Si lies between the sites, with 4 O at 1.58 to 1.71 Å and 1 Zr at 2.84 Å. A 7-fold site of Zr is empty, 1.90 Å from the Si. A 7-fold site of Zr is empty, 1.97 Å from the Si. The two empty sites are 3.35 Å apart.", "energy_eV": {"HSE06": 7760.972}, "of_which_Kumagai_Oba_correction_eV": 2.729, "nearest_atoms": ["Si -0.33 0.46 0.32", "O -0.47 -1.03 0.82", "O 0.62 0.78 -0.91", "O 0.07 1.47 1.57", "O -1.90 1.09 0.05", "O 0.13 -2.10 -2.00", "O 2.17 -1.62 2.50", "O -1.85 1.15 -2.84", "O 2.62 1.16 2.71", "O 3.20 1.24 -0.21", "O 2.67 -1.72 -0.35", "O -2.88 -1.72 -0.09", "O -2.37 -1.63 -3.05", "Zr -1.59 2.76 1.43"]}, {"method": "HSE06", "charge": -5, "stable_for_fermi_levels_eV": null, "net_spin_μB": 1, "structure": "One Si lies between the sites, with 4 O at 1.58 to 1.68 Å and 1 Zr at 2.87 Å. A 7-fold site of Zr is empty, 1.83 Å from the Si. A 7-fold site of Zr is empty, 1.97 Å from the Si. The two empty sites are 3.35 Å apart. Its largest moments, in μB, are 0.30 on Zr and 0.17 on Zr.", "energy_eV": {"HSE06": 7766.564}, "of_which_Kumagai_Oba_correction_eV": 3.745}, {"method": "HSE06", "charge": -6, "stable_for_fermi_levels_eV": null, "net_spin_μB": 0, "structure": "One Si lies between the sites, with 4 O at 1.59 to 1.66 Å. A 7-fold site of Zr is empty, 1.76 Å from the Si. A 7-fold site of Zr is empty, 1.98 Å from the Si. The two empty sites are 3.35 Å apart.", "energy_eV": {"HSE06": 7772.32}, "of_which_Kumagai_Oba_correction_eV": 4.897}], "search": {"charges_tried": [-6, -5, -4, -3, -2, -1, 0, 1, 2], "r2SCAN_relaxations_in_the_small_cell": 627, "r2SCAN_relaxations_in_the_main_cell": 49, "HSE06_relaxations": 64}, "host_crystal": {"lattice": "relaxed in r²SCAN", "primitive_cell_Å": ["5.1540 0.0000 -0.0098", "0.0000 5.2256 0.0000", "-0.8618 0.0000 5.2606"], "atoms_Å": ["Zr 0.9036 0.2201 1.5249", "Zr 3.3885 5.0055 3.7259", "Zr 3.8195 2.8328 1.0956", "Zr 0.4727 2.3927 4.1552", "O -0.1904 3.8812 2.7459", "O 4.4826 1.3444 2.5049", "O 4.0516 1.2684 5.1352", "O 0.2405 3.9572 0.1156", "O 1.6574 0.8734 3.4432", "O 2.6348 4.3522 1.8076", "O 2.2039 3.4861 4.4379", "O 2.0883 1.7394 0.8129"], "static_permittivity_in_r2SCAN_xx_yy_zz": [22.5, 21.0, 16.8], "supercells": {"small": {"atoms": 72, "nearest_image_Å": 9.6}, "main": {"atoms": 144, "nearest_image_Å": 12.5, "matrix": [[-1, -2, -1], [1, -2, 1], [-2, 1, 1]], "k_point": [0.23, -0.23, 0.208]}, "large": {"atoms": 288, "nearest_image_Å": 16}}}, "notes_on_the_results": {"notes_with_values_in_HSE06_unless_they_name_another_method": ["Si_Zr–v_Zr(0) has another spin within 0.1 eV, so its spin is undecided.", "Si_Zr–v_Zr(0) has more of the host's atoms off their sites than at -4, so its further carriers may be held by the rearranged host as much as by the defect.", "Si_Zr–v_Zr(-4) has a charge correction of 2.7 eV, so its energy is less sure.", "Si_Zr–v_Zr(+1) has a state in which atoms of the host have joined or left their sites to take the further holes, which isn't counted. It would lie under the less positive charges for a Fermi level below 1.69 eV.", "Si_Zr–v_Zr(+2) has a state in which atoms of the host have joined or left their sites to take the further holes, which isn't counted. It would lie under the less positive charges for a Fermi level below 0.49 eV.", "Si_Zr(-2) has more electrons than such parts usually hold, near the conduction band, so some may be the host's own.", "v_Zr(0) has more of the host's atoms off their sites than at -4, so its further carriers may be held by the rearranged host as much as by the defect.", "v_Zr(-1) has more of the host's atoms off their sites than at -4, so its further carriers may be held by the rearranged host as much as by the defect.", "In r²SCAN, at some Fermi levels, the atoms of v_Zr are lower as another defect of charge +1, which isn't counted. There: One O lies 0.83 Å from a 7-fold site of Zr, with 2 O at 1.31 to 1.40 Å. A 3-fold site of O is empty, 1.84 Å from the O. Its largest moments, in μB, are 0.40 on O, 0.39 on O and 0.10 on O.", "v_Zr(+1) has a state in which atoms of the host have joined or left their sites to take the further holes, which isn't counted. It would lie under the less positive charges for a Fermi level below 0.80 eV.", "v_Zr(+2) has a state in which atoms of the host have joined or left their sites to take the further holes, which isn't counted. It would lie under the less positive charges for a Fermi level below 0.60 eV.", "In HSE06 the host traps a hole by itself, 0.17 eV from the band's edge, so a further one that a defect holds no more than 0.05 eV deeper isn't counted."]}, "run_times": ["search of many r²SCAN relaxations, four at a time, in the small cell, 14 runs (71 to 72 atoms): 587 to 3,432 s each on 16 vCPUs (AMD EPYC).", "r²SCAN relaxation, in the main cell, 50 runs: 39 to 456 s each on 8 vCPUs (AMD EPYC, Intel Xeon).", "HSE06 band edges, in the primitive cell (12 atoms): 15 s on 32 vCPUs (AMD EPYC).", "r²SCAN band edges, in the primitive cell, 2 runs (12 atoms): 4 to 33 s each on 32 vCPUs (AMD EPYC).", "HSE06 relaxation, in the main cell, 65 runs: 7 to 33 s each on one H100.", "r²SCAN relaxation, in the large cell, 3 runs: 4 to 9 s each on one H100.", "PBE0 relaxation, in the main cell, 3 runs: 6 to 7 s each on one H100.", "PBE0 band edges, in the primitive cell (12 atoms): 13 s on 32 vCPUs (AMD EPYC)."]}